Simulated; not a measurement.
{"formula": "C7H6Br2N4Zn", "space_group": "P2_1/c", "property": "band gap under pressure", "method": {"name": "r²SCAN+rVV10, from cells of slightly less and more volume with the shape and atoms relaxed, at 0 K", "program": "dft", "known_error": "In our tests of r²SCAN on nine mostly stiff crystals without moments, the gap's dE/d ln V was on average 1.0 eV from the measured one and its dE/dP 7 meV per GPa, though a soft crystal's error per GPa can be many times that."}, "notes": ["Its molecules, chains or layers are only weakly bound to one another, so the modulus, and any slope per GPa, is rough.", "The remaining notes are on the crystal's structure and ground state.", "The gap in r²SCAN+rVV10 is typically 20 to 30% too narrow, by our tests."], "caution": "Some of these results are doubtful; see the notes after them.", "structure": {"cell": {"a": 6.686, "b": 18.111, "c": 8.531, "beta": 101.78}, "sites": [["Zn", "4e", 0.1073, 0.1383, 0.3295], ["C", "4e", 0.2772, 0.1141, 0.0314], ["C", "4e", 0.3025, 0.1333, 0.6739], ["C", "4e", 0.325, 0.582, 0.863], ["C", "4e", 0.3519, 0.5984, 0.7098], ["C", "4e", 0.4586, 0.1244, 0.807], ["C", "4e", 0.4821, 0.6963, 0.4367], ["C", "4e", 0.4872, 0.5915, 0.9908], ["N", "4e", 0.2863, 0.1471, 0.1693], ["N", "4e", 0.3297, 0.1164, 0.5273], ["N", "4e", 0.4218, 0.1433, 0.9601], ["N", "4e", 0.4377, 0.1994, 0.1903], ["H", "4e", 0.1561, 0.1565, 0.6849], ["H", "4e", 0.175, 0.0701, 0.9812], ["H", "4e", 0.1808, 0.5611, 0.8836], ["H", "4e", 0.2309, 0.591, 0.605], ["H", "4e", 0.3576, 0.7295, 0.4609], ["H", "4e", 0.4703, 0.5794, 0.1117], ["Br", "4e", 0.0465, 0.7489, 0.1158], ["Br", "4e", 0.1277, 0.5413, 0.2637]], "relaxed_in": "r²SCAN+rVV10", "starting_structure": "a measured one from the Crystallography Open Database"}, "values": {"gap_slope_with_pressure_meV_per_GPa": 62.5, "gap_slope_with_log_volume_eV": -0.92, "least_direct_gap_slope_with_log_volume_eV": -0.96, "hydrostatic_bulk_modulus_GPa": 14.7}, "ground_state": {"method": "r²SCAN+rVV10", "program": "dft", "energy_above_hull_meV_per_atom": 234, "band_gap_eV": 3.34, "magnetic_order": "none"}, "notes_on_the_results": {"notes": ["With 2% less and more volume (steps of 0.02 in ln V), and the shape and atoms relaxed, the pressure changes by +0.32 and −0.27 GPa, which is a bulk modulus of 14.7 GPa. Each 1% of volume changes a by 0.32%, b by 0.57% and c by 0.10%, and the angles too.", "The r²SCAN+rVV10 gap changes by +18 meV when squeezed and by −18 meV when stretched, so dE/d ln V is −0.92 eV and dE/dP is 62.5 meV per GPa.", "The least direct gap changes by +19 meV when squeezed and by −19 meV when stretched, so its dE/d ln V is −0.96 eV and its dE/dP is 65.3 meV per GPa.", "A slope of under 1 eV in the volume is within the method's error, so even its sign is unsure.", "The remaining notes are on the crystal's structure and ground state.", "Its volume ends 6% smaller than in the measured structure from which it began. The calculation leaves out thermal and zero-point expansion."]}, "run_times": {"this_property": ["r²SCAN+rVV10 relaxation in a fixed cell, 7 runs (80 atoms, 48 k-points): from 21 s (1 step) to 3.3 min (6 steps) on 16 vCPUs, summing to 9.9 min.", "r²SCAN+rVV10 single point with band energies, 3 runs (80 atoms, 12 k-points, bands at 33 k-points): 17 to 35 s each on 16 vCPUs, summing to 69 s.", "Together these used 3.0 vCPU-hours."]}}